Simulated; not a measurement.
{"formula": "Cu2ScInO4", "space_group": "P-3m1", "property": "point defect", "of": {"defect": "Sc on In's site"}, "method": {"name": "r²SCAN supercell at one k-point, searched from several starting structures in PBEsol, corrected for its size, and set against HSE06's band edges", "program": "VASP 6.6.1, with our DFT code for the band edges and the permittivity, and pydefect 0.10.1 for the correction"}, "notes": ["Charges from +2 to −2 were calculated, in a supercell of 72 atoms whose images lie 9.8 Å apart. There, at one mean-value k-point, away from Γ, VASP relaxed 15 defect structures with PBEsol, and then, with r²SCAN, the best at each charge that the defect held. A relaxation stops, often at its first step in the second functional, once it is predicted to gain under 4 meV more in the first or 8 meV in the second, and that gain is counted. One that runs out of steps may have up to 50 meV left. The size correction (after Kumagai and Oba) uses a static permittivity of 7.3 to 12.2 by axis.", "Where Sc has a partly filled d or f shell, its levels are less sure, since r²SCAN misplaces such a shell.", "O₂ is taken as no richer than at 1000 K and 1 bar, and all else is at 0 K.", "An electron that might trap itself beside it wasn't sought. Only the nearest neighbours are listed, so longer bonds may be left out.", "The remaining notes are on the crystal's structure and ground state.", "r²SCAN binds monovalent Cu in oxides too weakly against divalent Cu and the metal, by about 0.1 eV for each Cu atom in our test against measurement. So it makes Cu₂O unstable against CuO and Cu, though the real one is stable.", "r²SCAN puts Cu's and Ag's filled d levels too high, so such a compound's gap is typically 0.8 to 1.5 eV too narrow, and can close."], "structure": {"cell": {"a": 3.26, "c": 11.46}, "sites": [["Cu", "2d", "1/3", "2/3", 0.2455], ["Sc", "1a", 0, 0, 0], ["In", "1b", 0, 0, 0.5], ["O", "2d", "1/3", "2/3", 0.0871], ["O", "2d", "1/3", "2/3", 0.4056]], "relaxed_in": "r²SCAN", "starting_structure": "a calculated one from the Open Quantum Materials Database"}, "values": {"host_band_gap_eV": 2.11, "stable_charges": [0], "transition_levels": [], "formation_energy_with_fermi_level_at_valence_band_top_eV": {"0": 0.12}, "formation_energy_with_fermi_level_in_mid_gap_eV": 0.12, "growth_for_these_energies": {"favours_the_defect": "most", "chemical_potentials_from_elements_at_0_K_eV": {"Sc": -7.33, "In": -2.31}, "in_equilibrium_with": ["the phases into which the crystal would decompose, in its place", "solid In₂O₃ from the Materials Project", "solid Sc₂O₃ from the Materials Project"]}}, "ground_state": {"method": "r²SCAN", "program": "our DFT code", "energy_above_hull_meV_per_atom": 19, "magnetic_order": "none"}, "notes_on_the_results": {"notes": ["Aligned by the mean electrostatic potential, HSE06's valence-band top lies 0.74 eV below r²SCAN's, and its conduction-band bottom 0.28 eV above r²SCAN's, whose gap is 1.09 eV with the supercell's settings. Unless it is said below, a deep level stays put while those edges move, so its depth changes by that edge's shift.", "The defect is neutral at every Fermi level, with no level in the gap.", "At a charge of 0, it has 6 O at 2.13 Å, where In had 6 O at 2.17 Å.", "These energies put the crystal 19 meV per atom above its competing phases of other formulas, which is within the functional's error, so it is taken as level with them, which narrows the chemical potentials' range or fixes them."], "on_the_method": {"known_error": "This sort of defect wasn't checked systematically, but donors' levels deeper than 0.1 eV were 0.4 eV from measured ones on average, and anion vacancies' 0.6 eV; formation energies were 0.5 eV off for Schottky and Frenkel pairs, nearly all in halides, and a like calculation of neutral oxygen vacancies was 0.8 eV off."}}, "run_times": {"this_property": ["Our DFT code, r²SCAN single point (8 atoms, 98 k-points): 5 s on 4 vCPUs (Intel Xeon).", "Our DFT code, HSE06 single point with band energies (8 atoms, 192 k-points, bands at 4 k-points): 53 s on 16 vCPUs (Intel Xeon).", "Our DFT code, r²SCAN single point with band energies (8 atoms, 225 k-points, bands at 4 k-points): 4 s on 4 vCPUs (Intel Xeon).", "Our DFT code, r²SCAN DFPT Γ-point phonons, permittivity and Born charges with their ground state (8 atoms, 192 k-points, further k-points of its own for the field's response): 23 s on 16 vCPUs (AMD EPYC).", "pydefect, finite-size charge corrections, 13 runs: 2 to 4 s each on 4 vCPUs (Intel Xeon), summing to 28 s.", "Its runs, timed or not, include those on the perfect crystal, and any on an element, but not those behind its hull of competing phases."]}}